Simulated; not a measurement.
{"material": "In(101) on TaN(10−11) (ε-TaN structure)", "family": "metal films on conducting carbides and nitrides", "design": {"metal": "In(101)", "substrate": "epsilon-TaN(10-11)"}, "interface": "In(101) on TaN(10−11) (ε-TaN structure)", "metal_structure": "body-centred tetragonal", "model": "A clean film on a clean face, at 0 K. It is strained to a common cell with at least six of its atoms to a layer, and never to a smaller one or a multiple of that, even where the two lattices match, so it usually meets the face at many different sites. The work of adhesion is the work to part them, or twice the metal's surface energy if that is less. The contact angle follows from it by the Young–Dupré equation.", "method": "r²SCAN+rVV10 with PAW at 450 eV, in the DFT code. The learned potential PET-MAD searched for the face's reconstruction and the film's placing, and DFT relaxed the lowest that it found, with the ceramic's lower half held and the film's outer layers rigid. There is no dipole correction. Each material's crystal and surface energy, and an insulator's band edges, were calculated once beforehand, and aren't among this design's timed runs.", "check_against_measurements": {"summary": "The work of adhesion was compared with published wetting, mostly read at second hand (Samsonov 1980, Xiao 1996, Nicholas 1998, Frage 2002, and others). Nearly all is of liquid drops, whose works were divided by 0.78, the median ratio of the liquids' measured tensions to the calculated surface energies. Only six pairs on these crystals were scored, too few for a verdict. Changes between Ag, Cu, Co and Ni on TiN were 0.89 J/m² off, against 1.68 for predicting none. The one change of substrate was 2.7 J/m² off, against a single doubtful angle for Co on ZrN, so the least change is supported only for a change of metal. On TiN and TiC, Ag, Cu, Co and Sn came out 0.5 to 1.2 J/m² too high. Pairs that reacted in the laboratory or were disputed were left out, though some are allowed here, such as Co on TiC. The angle was not scored, and the height is unchecked. Those six are all on the rock salt structure. Two that were found later, Cu on Mo₂C and Ag on Ti₂SnC, were missed by 0.1 and 0.2 J/m². The second was calculated to wet fully, so its value is just twice silver's surface energy. The other structures are unchecked, as are films of Sb, Bi and compounds.", "properties": {"work of adhesion": {"bar": "missed, with an error in a change of 1.30 J/m² where at most 0.45 was allowed, on 4 independent changes where 8 were needed", "least_change_taken_as_resolved": "1.5 J/m²"}}}, "known_limit": "The work to part is the strained film's, while the metal's surface energy is the unstrained one. The contact angle, the cap on the work of adhesion and any interface energy therefore mix the two, and may be biased where the strain changes the film's area by over 5%, as it does in this cell. The size of that bias wasn't calculated.", "work_of_adhesion_J_per_m2": 1.03, "work_to_part_J_per_m2": 1.67, "work_to_part_before_sides_relax_J_per_m2": 2.04, "work_to_part_by_PET_MAD_J_per_m2": 1.18, "given_back_as_sides_relax_J_per_m2": {"film": 0.22, "ceramic": 0.14}, "contact_angle_degrees": 0, "metal_surface_energy_J_per_m2": 0.52, "ceramic_surface_energy_mean_of_both_faces_J_per_m2": 2.94, "first_layer_above_highest_ceramic_atom_angstrom": 1.84, "first_layer_to_nearest_ceramic_atom": {"In–N": {"least_angstrom": 2.24, "mean_angstrom": 2.86, "film_atoms": 11, "film_atoms_near_the_least": 3, "near_means_within_angstrom": 0.35}, "In–Ta": {"least_angstrom": 2.93, "mean_angstrom": 3.03, "film_atoms": 11, "film_atoms_near_the_least": 11, "near_means_within_angstrom": 0.35}}, "in_the_top_angstrom_of_a_cell_of_the_bare_face": "2 N and 2 Ta", "area_angstrom2": 111.1, "film_principal_strains": [0.0522, 0.0101], "angle_as_laid_between_film_shortest_in_plane_bond_and_face_shortest_repeat_degrees": 25.5, "k_mesh": [4, 2, 1], "crystals": ["TaN is indexed in P-62m, with a = 5.189 Å, c = 2.904 Å, as DFT relaxed it. It started from the Crystallography Open Database's entry 2106407, which PET-MAD relaxed first."], "structure_relaxed_by_PET_MAD": {"cell_angstrom": [[-3.682, -4.669, 0.0], [16.421, -9.338, 0.0], [0.0, 0.0, 30.079]], "elements": ["N", "N", "N", "N", "Ta", "Ta", "Ta", "Ta", "Ta", "Ta", "Ta", "Ta", "N", "N", "N", "N", "Ta", "Ta", "Ta", "Ta", "N", "N", "N", "N", "N", "N", "N", "N", "Ta", "Ta", "Ta", "Ta", "Ta", "Ta", "Ta", "Ta", "N", "N", "N", "N", "Ta", "Ta", "Ta", "Ta", "N", "N", "N", "N", "N", "N", "N", "N", "Ta", "Ta", "Ta", "Ta", "Ta", "Ta", "Ta", "Ta", "N", "N", "N", "N", "Ta", "Ta", "Ta", "Ta", "N", "N", "N", "N", "N", "N", "N", "N", "Ta", "Ta", "Ta", "Ta", "Ta", "Ta", "Ta", "Ta", "N", "N", "N", "N", "Ta", "Ta", "Ta", "Ta", "N", "N", "N", "N", "In", "In", "In", "In", "In", "In", "In", "In", "In", "In", "In", "In", "In", "In", "In", "In", "In", "In", "In", "In", "In", "In", "In", "In", "In", "In", "In", "In", "In", "In", "In", "In", "In", "In", "In", "In", "In", "In", "In", "In", "In", "In", "In", "In"], "positions_angstrom": [[4.383, -7.619, 5.5], [2.119, -2.95, 5.5], [12.594, -12.288, 5.5], [10.33, -7.619, 5.5], [8.444, -7.481, 6.058], [2.498, -7.481, 6.058], [0.234, -2.812, 6.058], [10.708, -12.15, 6.058], [5.288, -6.09, 6.386], [-0.659, -6.09, 6.386], [13.498, -10.759, 6.386], [7.552, -10.759, 6.386], [6.807, -8.893, 6.328], [4.543, -4.224, 6.328], [-1.403, -4.224, 6.328], [12.754, -8.893, 6.328], [4.743, -9.269, 6.712], [2.479, -4.6, 6.712], [-3.467, -4.6, 6.712], [10.69, -9.269, 6.712], [7.112, -6.317, 7.314], [1.165, -6.317, 7.314], [-1.099, -1.648, 7.314], [9.376, -10.986, 7.314], [9.025, -8.29, 7.854], [3.079, -8.29, 7.854], [0.815, -3.621, 7.854], [11.289, -12.959, 7.854], [6.928, -8.174, 8.384], [4.664, -3.505, 8.384], [-1.283, -3.505, 8.384], [12.874, -8.174, 8.384], [3.958, -6.717, 8.793], [1.694, -2.048, 8.793], [12.169, -11.386, 8.793], [9.905, -6.717, 8.793], [3.061, -4.896, 8.791], [-2.885, -4.896, 8.791], [11.272, -9.565, 8.791], [5.325, -9.565, 8.791], [6.933, -5.292, 9.193], [0.986, -5.292, 9.193], [15.143, -9.962, 9.193], [9.197, -9.962, 9.193], [5.734, -7.003, 9.752], [3.47, -2.334, 9.752], [13.944, -11.672, 9.752], [11.68, -7.003, 9.752], [7.604, -8.968, 10.285], [5.338, -4.298, 10.3], [-0.606, -4.3, 10.295], [13.55, -8.967, 10.288], [5.515, -8.861, 10.844], [3.252, -4.192, 10.866], [-2.693, -4.192, 10.856], [11.46, -8.856, 10.85], [8.483, -7.421, 11.258], [2.53, -7.421, 11.276], [0.269, -2.753, 11.272], [10.732, -12.082, 11.262], [7.607, -5.6, 11.246], [1.661, -5.596, 11.267], [-0.601, -0.927, 11.253], [9.869, -10.252, 11.264], [5.513, -5.979, 11.655], [-0.434, -5.981, 11.659], [13.723, -10.646, 11.64], [7.784, -10.641, 11.652], [4.312, -7.686, 12.199], [2.043, -3.009, 12.217], [12.512, -12.346, 12.185], [10.259, -7.663, 12.205], [3.939, -4.952, 12.798], [-2.013, -4.943, 12.776], [12.141, -9.619, 12.734], [6.204, -9.625, 12.725], [7.736, -4.894, 13.297], [1.782, -4.897, 13.327], [15.932, -9.561, 13.297], [9.99, -9.528, 13.323], [7.118, -8.064, 13.714], [4.86, -3.386, 13.773], [-1.105, -3.362, 13.721], [13.019, -8.042, 13.72], [6.202, -6.296, 13.637], [0.24, -6.283, 13.647], [14.378, -10.936, 13.649], [8.448, -10.918, 13.671], [4.1, -6.676, 14.076], [1.837, -1.964, 14.102], [12.297, -11.301, 14.048], [10.037, -6.598, 14.085], [8.91, -8.233, 14.565], [2.979, -8.338, 14.578], [0.69, -3.64, 14.551], [11.146, -12.946, 14.493], [-0.404, -7.688, 16.485], [-4.202, -9.299, 16.388], [1.831, -10.04, 16.339], [-1.375, -10.772, 16.405], [4.504, -11.889, 16.608], [5.54, -9.001, 16.1], [7.731, -14.107, 16.137], [8.012, -11.045, 16.58], [10.128, -16.227, 16.612], [10.764, -12.685, 16.689], [-3.517, -5.657, 16.354], [-2.906, -5.685, 19.288], [-6.196, -6.862, 19.486], [-0.407, -7.947, 19.373], [-3.507, -9.008, 19.277], [2.276, -9.989, 19.295], [-0.893, -11.342, 19.285], [4.94, -12.042, 19.436], [1.644, -13.314, 19.11], [7.512, -14.012, 19.145], [4.393, -15.282, 19.439], [10.71, -12.804, 19.528], [-4.255, -7.146, 21.879], [-7.422, -8.42, 21.879], [-1.604, -9.269, 21.879], [-4.771, -10.542, 21.879], [1.046, -11.391, 21.879], [1.562, -7.995, 21.879], [3.697, -13.513, 21.879], [4.213, -10.118, 21.879], [6.348, -15.636, 21.879], [6.864, -12.24, 21.879], [9.515, -14.362, 21.879], [-2.197, -7.278, 24.579], [-5.364, -8.552, 24.579], [0.454, -9.4, 24.579], [-2.713, -10.674, 24.579], [3.105, -11.523, 24.579], [-0.062, -12.796, 24.579], [5.756, -13.645, 24.579], [6.272, -10.249, 24.579], [8.407, -15.767, 24.579], [8.922, -12.372, 24.579], [-4.848, -5.156, 24.579]]}, "structure_relaxed_by_DFT": {"cell_angstrom": [[-3.682, -4.669, 0.0], [16.421, -9.338, 0.0], [0.0, 0.0, 30.079]], "elements": ["N", "N", "N", "N", "Ta", "Ta", "Ta", "Ta", "Ta", "Ta", "Ta", "Ta", "N", "N", "N", "N", "Ta", "Ta", "Ta", "Ta", "N", "N", "N", "N", "N", "N", "N", "N", "Ta", "Ta", "Ta", "Ta", "Ta", "Ta", "Ta", "Ta", "N", "N", "N", "N", "Ta", "Ta", "Ta", "Ta", "N", "N", "N", "N", "N", "N", "N", "N", "Ta", "Ta", "Ta", "Ta", "Ta", "Ta", "Ta", "Ta", "N", "N", "N", "N", "Ta", "Ta", "Ta", "Ta", "N", "N", "N", "N", "N", "N", "N", "N", "Ta", "Ta", "Ta", "Ta", "Ta", "Ta", "Ta", "Ta", "N", "N", "N", "N", "Ta", "Ta", "Ta", "Ta", "N", "N", "N", "N", "In", "In", "In", "In", "In", "In", "In", "In", "In", "In", "In", "In", "In", "In", "In", "In", "In", "In", "In", "In", "In", "In", "In", "In", "In", "In", "In", "In", "In", "In", "In", "In", "In", "In", "In", "In", "In", "In", "In", "In", "In", "In", "In", "In"], "positions_angstrom": [[4.383, -7.619, 5.5], [2.119, -2.95, 5.5], [12.594, -12.288, 5.5], [10.33, -7.619, 5.5], [8.444, -7.481, 6.058], [2.498, -7.481, 6.058], [0.234, -2.812, 6.058], [10.708, -12.15, 6.058], [5.288, -6.09, 6.386], [-0.659, -6.09, 6.386], [13.498, -10.759, 6.386], [7.552, -10.759, 6.386], [6.807, -8.893, 6.328], [4.543, -4.224, 6.328], [-1.403, -4.224, 6.328], [12.754, -8.893, 6.328], [4.743, -9.269, 6.712], [2.479, -4.6, 6.712], [-3.467, -4.6, 6.712], [10.69, -9.269, 6.712], [7.112, -6.317, 7.314], [1.165, -6.317, 7.314], [-1.099, -1.648, 7.314], [9.376, -10.986, 7.314], [9.025, -8.29, 7.854], [3.079, -8.29, 7.854], [0.815, -3.621, 7.854], [11.289, -12.959, 7.854], [6.928, -8.174, 8.384], [4.664, -3.505, 8.384], [-1.283, -3.505, 8.384], [12.874, -8.174, 8.384], [3.958, -6.717, 8.793], [1.694, -2.048, 8.793], [12.169, -11.386, 8.793], [9.905, -6.717, 8.793], [3.061, -4.896, 8.791], [-2.885, -4.896, 8.791], [11.272, -9.565, 8.791], [5.325, -9.565, 8.791], [6.933, -5.292, 9.193], [0.986, -5.292, 9.193], [15.143, -9.962, 9.193], [9.197, -9.962, 9.193], [5.734, -7.003, 9.752], [3.47, -2.334, 9.752], [13.944, -11.672, 9.752], [11.68, -7.003, 9.752], [7.603, -8.976, 10.275], [5.336, -4.308, 10.285], [-0.608, -4.309, 10.278], [13.547, -8.975, 10.27], [5.515, -8.866, 10.836], [3.25, -4.198, 10.852], [-2.693, -4.199, 10.836], [11.458, -8.862, 10.831], [8.493, -7.414, 11.229], [2.539, -7.421, 11.249], [0.277, -2.75, 11.241], [10.744, -12.079, 11.226], [7.597, -5.588, 11.23], [1.649, -5.589, 11.237], [-0.614, -0.919, 11.218], [9.858, -10.247, 11.228], [5.507, -5.981, 11.654], [-0.442, -5.979, 11.646], [13.713, -10.645, 11.625], [7.776, -10.644, 11.642], [4.32, -7.705, 12.184], [2.049, -3.03, 12.192], [12.521, -12.364, 12.16], [10.265, -7.687, 12.178], [3.924, -4.975, 12.775], [-2.022, -4.957, 12.738], [12.136, -9.636, 12.701], [6.204, -9.648, 12.719], [7.74, -4.908, 13.29], [1.771, -4.904, 13.297], [15.935, -9.564, 13.258], [9.996, -9.546, 13.287], [7.123, -8.073, 13.667], [4.851, -3.394, 13.721], [-1.116, -3.373, 13.676], [13.036, -8.068, 13.656], [6.194, -6.299, 13.614], [0.226, -6.276, 13.608], [14.375, -10.931, 13.596], [8.458, -10.945, 13.626], [4.086, -6.714, 14.071], [1.824, -2.001, 14.068], [12.302, -11.335, 14.024], [10.048, -6.673, 14.068], [8.931, -8.287, 14.526], [2.987, -8.365, 14.534], [0.698, -3.654, 14.515], [11.173, -12.972, 14.463], [-0.398, -7.76, 16.417], [-4.177, -9.354, 16.332], [1.782, -9.955, 16.305], [-1.445, -10.752, 16.353], [4.379, -11.722, 16.514], [5.576, -8.915, 16.065], [7.751, -14.099, 16.076], [7.966, -11.099, 16.566], [10.195, -16.333, 16.546], [10.672, -12.638, 16.622], [-3.558, -5.526, 16.271], [-2.834, -5.609, 19.167], [-6.275, -6.783, 19.398], [-0.419, -7.918, 19.3], [-3.558, -8.821, 19.182], [2.325, -9.922, 19.223], [-0.798, -11.326, 19.187], [5.013, -12.042, 19.321], [1.71, -13.312, 19.042], [7.558, -14.015, 19.051], [4.445, -15.246, 19.37], [10.732, -12.83, 19.453], [-4.29, -7.172, 21.784], [-7.456, -8.445, 21.784], [-1.639, -9.294, 21.784], [-4.806, -10.568, 21.784], [1.012, -11.416, 21.784], [1.528, -8.021, 21.784], [3.663, -13.539, 21.784], [4.179, -10.143, 21.784], [6.314, -15.661, 21.784], [6.83, -12.265, 21.784], [9.48, -14.388, 21.784], [-2.231, -7.304, 24.483], [-5.398, -8.577, 24.483], [0.42, -9.426, 24.483], [-2.747, -10.699, 24.483], [3.07, -11.548, 24.483], [-0.096, -12.822, 24.483], [5.721, -13.67, 24.483], [6.237, -10.275, 24.483], [8.372, -15.793, 24.483], [8.888, -12.397, 24.483], [-4.882, -5.181, 24.483]]}, "work_of_adhesion_is_capped": "The calculated work to part is larger than the metal's own work of cohesion, so the work of adhesion is the latter. The work to part is the interface's, and a margin of under about 0.1 J/m² doesn't settle which would break first.", "run_times": ["search of a film's placings with PET-MAD (140 atoms): 170 s on 16 vCPUs (AMD EPYC).", "r²SCAN+rVV10 relaxation of a slab, 5 runs (44 to 140 atoms): 64 to 689 s each on 16 vCPUs (AMD EPYC)."]}